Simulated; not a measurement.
{"formula": "Co3S4", "space_group": "C2/m", "property": "magnetic ordering temperature, exchange couplings and magnons", "method": {"name": "r²SCAN linear response, with a classical Monte Carlo", "program": "The DFT code and UppASD 6.0.2"}, "notes": ["These values belong to the calculated collinear order, which may well not be the real one, and another order would have others.", "The spins are turned slightly, with all the electrons free to relax, and the energy is mapped on E = −Σ J e·e over pairs of unit vectors, so a positive J favours parallel spins.", "The model leaves out anisotropy, which can hold a collinear order against a small gain.", "The Curie–Weiss temperature is much rougher than an ordering temperature, and can have the wrong sign where couplings compete.", "A coupling's neighbours are the number of such pairs that an atom of its first site has, on average.", "With the same couplings, quantum spins S would have mean-field and Curie–Weiss temperatures (S + 1)/S times as large as these classical ones.", "An element's sites are numbered as they come in the structure.", "The remaining notes are on the crystal's structure and ground state.", "r²SCAN's large moments can open a gap in a chalcogenide or pnictide of Fe, Co or Ni that is really a metal, as FeSe is, though a real gap may also be over twice as wide.", "r²SCAN can choose the wrong magnetic order, or give one to a crystal that really has none."], "caution": "Some of these results are doubtful; see the notes after them.", "values": {"neel_temperature_K": null, "mean_field_temperature_K": null, "curie_weiss_temperature_K": -301, "model_keeps_the_order": false, "magnon_bandwidth_meV": null, "mean_spins_with_what_they_induce_μB": {"Co1": 2.73}, "chief_couplings": [{"pair": "Co1–Co1", "distance_Å": 3.36, "neighbours": 2, "spins": "opposed", "J_meV": -23.9}, {"pair": "Co1–Co1", "distance_Å": 5.83, "neighbours": 2, "spins": "opposed", "J_meV": -1.9}, {"pair": "Co1–Co1", "distance_Å": 6.16, "neighbours": 4, "spins": "half opposed", "J_meV": -2.0}, {"pair": "Co1–Co1", "distance_Å": 6.23, "neighbours": 4, "spins": "half opposed", "J_meV": -1.4}, {"pair": "Co1–Co1", "distance_Å": 6.73, "neighbours": 2, "spins": "parallel", "J_meV": 2.7}, {"pair": "Co1–Co1", "distance_Å": 6.73, "neighbours": 2, "spins": "parallel", "J_meV": 0.6}, {"pair": "Co1–Co1", "distance_Å": 6.73, "neighbours": 2, "spins": "parallel", "J_meV": -0.1}, {"pair": "Co1–Co1", "distance_Å": 7.78, "neighbours": 4, "spins": "half opposed", "J_meV": -3.2}, {"pair": "Co1–Co1", "distance_Å": 7.84, "neighbours": 2, "spins": "opposed", "J_meV": -1.4}, {"pair": "Co1–Co1", "distance_Å": 7.84, "neighbours": 2, "spins": "parallel", "J_meV": -1.0}]}, "structure": {"cell": {"a": 11.992, "b": 3.363, "c": 5.825, "beta": 119.85}, "sites": [["Co", "2a", 0, 0, 0], ["Co", "4i", 0.2578, 0, 0.2679], ["S", "4i", 0.1356, 0, 0.4599], ["S", "4i", 0.3608, 0, 0.0252]], "relaxed_in": "r²SCAN", "starting_structure": "a calculated one from the Alexandria database"}, "ground_state": {"method": "r²SCAN", "program": "dft", "energy_above_hull_meV_per_atom": 65, "magnetic_order": "antiferromagnetic"}, "notes_on_the_results": {"notes": ["In this calculation it is an insulator, with a gap of 0.40 eV. That is judged on a k-mesh, between whose points so narrow a gap may close.", "All of one atom's couplings add up to: Co1 +58.4 meV. In such a sum each counts as positive where it favours this order. The model fades them out between 7 and 14 Å, and each sum is of the faded ones, though the chief couplings are given whole. In the model, parallel spins lie 68 meV per spin above this order, with the structure held.", "Cooling periodic samples in UppASD finds nothing that counts as another order, but minimising the model's energy in our own scripts finds a coplanar state, such as a spiral, 0.10 meV per spin below this order. That gain is 0.3% of that state's energy. In that state the Co1–Co1 pairs at 7.78 Å that are parallel in this order have a mean cosine of −0.13, and the Co1–Co1 pairs at 7.78 Å that are opposed in this order have a mean cosine of −0.13.", "In a classical Monte Carlo (UppASD) a sample that wasn't shaped for the lower state orders at 67 K, against 223 K in mean field. Since that state isn't the collinear order that was calculated, neither of its temperatures is given as a value. Couplings from small turns may not hold so far from the calculated order, so they suggest only that turning some spins would lower it. In one direction the order has next to no stiffness, so the Monte Carlo's figure depends much on the shape of the sample that was simulated, and isn't given as a value.", "The response is on a k-mesh of 150 points, with a smearing of 0.05 eV.", "The remaining notes are on the crystal's structure and ground state.", "The crystal lies 65 meV per atom above another structure of this formula, a measured one (COD 1011005) in space group Fd-3m."]}, "run_times": {"this_property": ["r²SCAN single point (14 atoms, 80 k-points, spin-polarised, light settings): 5 s on 16 vCPUs (AMD EPYC).", "r²SCAN single point with exchange couplings (14 atoms, 150 k-points, spin-polarised): 8.1 min on 16 vCPUs (Intel Xeon).", "UppASD, classical Heisenberg Monte Carlo temperature scan with the model's ground state and spin waves (2 spins and 118 couplings per cell, supercells of some thousands of spins): 1.8 min on 2 vCPUs (AMD EPYC).", "Together these used 2.2 vCPU-hours."]}}